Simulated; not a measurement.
{"formula": "C6H10CdN4O8S2", "space_group": "P2_1/c", "property": "relaxed structure and formation energy", "method": {"name": "r²SCAN+rVV10", "program": "dft", "known_error": "On molecular and organic crystals with hydrogen in our tests, none with a Hubbard U, it put 14 formation energies 0.1 eV per atom below their measured enthalpies, and made volumes 5% too small, on average. Its competing phases and elements may have used any of our builds. Put on one zero, their energies agreed within 0.13 meV per atom in nine of ten, but about one magnetic run in fifty ended in another state."}, "notes": ["The hull is built from a list of measured and predicted phases of these elements, in the same method. Most of those were relaxed by a learned potential and then loosely by DFT, which in a few left the potential's cell as it was.", "The formation energy leaves out zero-point energy, which matters with so much hydrogen, and in our tests those of compounds rich in N–H bonds lay 0.06 to 0.19 eV per atom below their measured enthalpies.", "An organic compound can lie far above the hull and still keep, since its bonds change only over high barriers.", "The groups are judged by their atoms' distances, and leave out bonds to metals.", "A label such as C1 counts that element's sites, in the structure's order.", "The formation energy is relative to hcp Cd, graphite, O₂ molecules, N₂ molecules, H₂ molecules and orthorhombic S₈.", "Our list of phases has no other structure of this formula, so none was compared.", "The gap in r²SCAN+rVV10 is typically 20 to 30% too narrow, by our tests."], "structure": {"cell": {"a": 8.684, "b": 10.02, "c": 7.388, "beta": 99.04}, "sites": [["Cd", "2a", 0, 0, 0], ["C", "4e", 0.1189, 0.1943, 0.5798], ["C", "4e", 0.2526, 0.1151, 0.621], ["C", "4e", 0.3773, 0.2005, 0.613], ["O", "4e", 0.1042, 0.5733, 0.2475], ["O", "4e", 0.2142, 0.605, 0.6671], ["O", "4e", 0.2793, 0.6374, 0.0399], ["O", "4e", 0.3866, 0.5601, 0.3458], ["N", "4e", 0.1589, 0.1811, 0.0475], ["N", "4e", 0.3159, 0.1795, 0.0689], ["H", "4e", -0.0018, 0.1672, 0.5733], ["H", "4e", 0.2283, 0.6153, 0.8002], ["H", "4e", 0.244, 0.6894, 0.6165], ["H", "4e", 0.374, 0.0929, 0.0537], ["H", "4e", 0.5015, 0.1842, 0.6354], ["S", "4e", 0.2585, 0.5499, 0.1947]], "relaxed_in": "r²SCAN+rVV10", "before_relaxation": {"source": "a measured one from the Crystallography Open Database", "space_group": "P2_1/c", "cell": {"a": 8.668, "b": 10.192, "c": 7.512, "beta": 95.64}, "sites": [["Cd", "2a", 0, 0, 0], ["C", "4e", 0.1237, 0.1981, 0.5657], ["C", "4e", 0.2549, 0.1241, 0.6175], ["C", "4e", 0.3753, 0.2117, 0.6246], ["O", "4e", 0.1114, 0.5658, 0.2478], ["O", "4e", 0.2021, 0.6127, 0.6577], ["O", "4e", 0.2798, 0.6232, 0.0266], ["O", "4e", 0.3901, 0.5512, 0.3201], ["N", "4e", 0.1603, 0.1771, 0.0438], ["N", "4e", 0.3143, 0.1715, 0.0813], ["H", "4e", 0.0236, 0.1646, 0.5486], ["H", "4e", 0.219, 0.61, 0.765], ["H", "4e", 0.229, 0.68, 0.616], ["H", "4e", 0.3676, 0.1006, 0.0777], ["H", "4e", 0.4797, 0.193, 0.6541], ["S", "4e", 0.2624, 0.5404, 0.1831]]}}, "values": {"formation_energy_eV_per_atom": -0.603, "energy_above_hull_meV_per_atom": 211, "cohesive_energy_eV_per_atom": 4.44, "band_gap_eV": 4.96, "gap_is_direct": false, "least_direct_gap_eV": 5.0, "density_g_per_cm3": 2.32, "volume_Å3_per_atom": 10.24, "magnetic_order": "none", "covalent_groups_of_non_metals_per_formula_unit": {"C3H3N2O3S": 2, "H2O": 2}, "dimensions_of_bonding": 2, "is_polar": false, "nearest_neighbours_Å": {"O–H": 0.98, "N–H": 1.02, "C–H": 1.08, "C–N": 1.33, "C–C": 1.39, "O–S": 1.45, "Cd–N": 2.27}, "neighbours": {"Cd": "2 N at 2.27 Å and 4 O at 2.32 Å [CdN₂O₄ octahedron, angles 82 to 98°]", "C1 and C3": "1 H at 1.08 Å, 1 N at 1.33 Å and 1 C at 1.39 to 1.40 Å (N–C–C 106 to 110°)", "C2": "2 C at 1.39 and 1.40 Å (105° apart) and 1 S at 1.74 Å", "O1": "1 S at 1.47 Å and 1 Cd at 2.32 Å (S–O–Cd 131°)", "O2": "2 H at 0.98 Å (107° apart) and 1 Cd at 2.32 Å", "O3 and O4": "1 S at 1.45 to 1.48 Å", "N1": "1 C at 1.33 Å, 1 N at 1.35 Å (C–N–N 106°) and 1 Cd at 2.27 Å", "N2": "1 H at 1.02 Å, 1 C at 1.33 Å and 1 N at 1.35 Å (C–N–N 112°)", "H1 and H5": "1 C at 1.08 Å", "H2 and H3": "1 O at 0.98 Å, facing 1 O at 1.77 to 1.87 Å (O–H···O 171 to 173°)", "H4": "1 N at 1.02 Å, facing 1 O at 2.12 Å (N–H···O 125°)", "S": "3 O (1 at 1.45, 1 at 1.47 and 1 at 1.48 Å) and 1 C at 1.74 Å"}, "lowest_mixture_of_other_formulas": [{"formula": "NH4HCO3", "space_group": "Pccn", "share_of_atoms": 0.484, "formation_energy_eV_per_atom": -0.965, "structure_is_from": "the Materials Project"}, {"formula": "C3H3O3N3", "space_group": "C2/c", "share_of_atoms": 0.323, "formation_energy_eV_per_atom": -0.711, "structure_is_from": "the Materials Project"}, {"formula": "CdS", "space_group": "P6_3mc", "share_of_atoms": 0.065, "formation_energy_eV_per_atom": -0.786, "structure_is_from": "the Materials Project"}, {"formula": "CO2", "space_group": "Pa-3", "share_of_atoms": 0.048, "formation_energy_eV_per_atom": -1.384, "structure_is_from": "the Materials Project"}, {"formula": "C", "share_of_atoms": 0.048}, {"formula": "S", "share_of_atoms": 0.032}], "energy_above_that_mixture_meV_per_atom": 211}, "measured": ["Measured at 298 K: a = 8.668 Å, b = 10.192 Å, c = 7.512 Å and β = 95.64° (Fernando et al., CrystEngComm, 2011; COD 7207136). The relaxed volume is 3.9% smaller. In the measured cell, the relaxed fractional coordinates put every atom but H within 0.22 Å of its measured place, and every H within 0.31 Å. A measured place of H is often rough, above all where it was found with X-rays, which hardly see H and put it too near the atom that it is bonded to.", "Measured: volume 10.65 Å³/atom (298 K, diffraction)."], "notes_on_the_results": {"notes": ["DFT reaches this structure both by itself and after a learned potential has taken the relaxation's first steps. No distortion of lower symmetry was looked for, except any that an order of spins or orbitals brings, so the crystal may be unstable against one.", "Through its 4 O and 2 N, Cd shares corners with 2 S. Through its 3 O, S shares a corner with 1 Cd. That count leaves out C.", "The strongest bonds, judged by their lengths, form layers, and the shortest contact between those is O–H at 2.12 Å. Between atoms other than H it is O–N at 2.83 Å.", "The relaxed crystal is itself among the listed phases, and the Materials Project or the COD lists a sample in its space group.", "No moments survive from a start with parallel spins.", "The band gap is indirect, from Γ to the zone-boundary point k = (0.5, 0, 0). The least direct gap lies at the zone-boundary point k = (0.5, 0, 0). Here k is in the reciprocal axes of the conventional cell."]}, "run_times": {"relaxation_and_ground_state": ["The learned potential PET-MAD, first guess at the structure, which DFT may not use (62 atoms): 30 s on 4 vCPUs (AMD EPYC).", "r²SCAN+rVV10 single point, 2 runs (62 atoms, 16 k-points, spin-polarised): 13 to 18 s each on 16 vCPUs (AMD EPYC).", "r²SCAN+rVV10 relaxation, 4 runs (62 atoms): from 22 s (12 k-points, 9 steps) to 49 s (16 k-points, 15 steps) on 16 vCPUs (AMD EPYC), summing to 2.1 min.", "r²SCAN+rVV10 single point with band energies, 3 runs (62 atoms, 16 k-points): from 15 s (bands at 25 k-points) to 40 s (bands at 69 k-points) on 16 vCPUs (AMD EPYC), summing to 72 s.", "Together these used 63 vCPU-minutes."]}}